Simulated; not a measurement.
{"formula": "Ni6SiS2", "space_group": "I4mm", "property": "Bader charges", "method": {"name": "r²SCAN, with Bader's analysis of the density", "program": "our DFT code", "known_error": "In our tests on over 100 crystals, our DFT code's and VASP's mean charges of an element differed by 0.01 e in the median, and by about 0.3 e at most, in perchlorates, where our DFT code's match a calculation with all the electrons."}, "notes": ["Sites are numbered by element in the order of the structure's list, and are given only where an element's atoms differ by 0.05 e or more.", "A Bader charge is not an oxidation state: in a salt it's usually smaller, and in an alloy it also counts how the atoms share the space.", "Our own script averages the atoms' charges, and gives any maximum of the density on a bond between two like atoms of a non-metal or metalloid to those atoms.", "Electrons between the atoms, as in an electride, count as an atom's unless the density has a maximum there."], "caution": "The crystal's structure or ground state is in some doubt; see the notes after the results.", "values": {"mean_charges_e": {"Ni": 0.13, "Si": 0.47, "S": -0.64}, "charges_of_unlike_sites_e": {"Ni1": -0.14, "Ni2": 0.48, "Ni3": 0.16, "Ni4": 0.07, "S1": -0.59, "S2": -0.68}, "mean_basin_volumes_Å3": {"Ni": 10.3, "Si": 10.8, "S": 17.4}}, "structure": {"cell": {"a": 3.484, "c": 17.706}, "sites": [["Ni", "2a", 0, 0, 0], ["Ni", "2a", 0, 0, 0.292], ["Ni", "4b", 0, 0.5, 0.0973], ["Ni", "4b", 0, 0.5, 0.4022], ["Si", "2a", 0, 0, 0.4981], ["S", "2a", 0, 0, 0.1723], ["S", "2a", 0, 0, 0.8188]], "relaxed_in": "r²SCAN", "starting_structure": "a calculated one, made by putting other elements into a structure from the Materials Project or the Crystallography Open Database and relaxing it with the learned potential PET-OMat"}, "ground_state": {"method": "r²SCAN", "program": "our DFT code", "energy_above_hull_meV_per_atom": 39, "magnetic_order": "antiferromagnetic"}, "notes_on_the_results": {"notes": ["The remaining notes are on the crystal's structure and ground state.", "Only some starts reach its moments, and DFT often gives such a metal moments that the real one lacks, so this one's may not be real."]}, "run_times": {"this_property": ["Our DFT code, r²SCAN single point with Bader charges (18 atoms, 400 k-points, spin-polarised): 2.1 min on 16 vCPUs (AMD EPYC)."]}}